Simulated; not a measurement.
{"formula": "GaAl3P4", "space_group": "P-43m", "property": "a dopant's or impurity's charge states, levels and formation energy", "of": {"defect": "interstitial Si"}, "series": ["Guests between the atoms in GaAl3P4 (P-43m)", "Si between the atoms in different crystals"], "results": {"r²SCAN": {"method": {"name": "r²SCAN supercell at one k-point, searched from several starting structures in PBEsol, corrected for its size, and set against HSE06's band edges, with the energies of the states that are stable or nearly so from a larger supercell of 96 atoms", "program": "VASP 6.6.1 for the supercells and the alignment of the band edges, and our DFT code for the host's permittivities, gap in HSE06 and competing phases, with our own scripts for the search, the relaxations and the size correction", "known_error": "As it's run here, against 10 measured levels of interstitials (all in Si or Ge), this method was 0.08 eV off on average, or 7% of the gap (18% at worst), where guessing mid-gap is 27% off. Any that it didn't find in the gap (2) count as at its edge. That passed our mark. The tests of the method as it's run here weren't blind: the calculation, and our rules for which values count, were refined after results on those cases had been seen, though nothing was fitted to them. Formation energies were checked only for 8 interstitial 3d metals in Si, and were 0.43 eV (16%) from measured ones on average, and mostly too low.", "formation_energies": "They are VASP's, all lowered by 0.02 eV, which is our DFT code's difference from it on single points at a charge of +2, each with its own elements. That is because VASP's PAW files here are lighter."}, "values": {"host_band_gap_in_HSE06_eV": 2.31, "stable_charges": [4, 2, 0, -1], "further_charges_may_be_stable": true, "transition_levels": [{"charges": "+4/+2", "above_valence_band_eV": 0.66, "below_conduction_band_eV": 1.65}, {"charges": "+2/0", "above_valence_band_eV": 1.26, "below_conduction_band_eV": 1.04}, {"charges": "0/-1", "above_valence_band_eV": 2.24, "below_conduction_band_eV": 0.07}], "formation_energy_with_fermi_level_at_valence_band_top_eV": {"+4": 0.46, "+3": 1.2, "+2": 1.78, "+1": 3.05, "0": 4.31, "-1": 6.55, "-2": 8.89}, "formation_energy_with_fermi_level_in_mid_gap_eV": 4.09, "growth_for_these_energies": {"favours_the_defect": "most", "chemical_potentials_from_elements_at_0_K_eV": {"Si": 0.0}, "in_equilibrium_with": ["elemental Si"]}, "unpaired_electrons": {"+4": 0, "+2": 0, "0": 0, "-1": 1}, "capture_of_a_carrier": {"charge_before": 0, "captures": "hole", "zero_phonon_line_eV": 1.26, "relaxation_energy_eV": 0.36, "mean_phonon_energy_meV": null, "huang_rhys_factor": null, "classical_barrier_to_nonradiative_capture_eV": null, "emission_peak_if_radiative_eV": 0.9, "emission_width_at_300_K_eV": null}}, "bader_charges": {"method": "Bader's partition of r²SCAN's density in our DFT code, on VASP's structures and spins, in units of e. They are usually much smaller than formal charges.", "by_the_cell's_charge": {"+4": {"guest": 2.01, "nearest_neighbours": [{"element": "P", "count": 4, "mean_charge": -1.78, "in_the_perfect_crystal": -1.89}]}, "+2": {"guest": 0.68, "nearest_neighbours": [{"element": "Al", "count": 6, "mean_charge": 2.2, "in_the_perfect_crystal": 2.21}, {"element": "P", "count": 4, "mean_charge": -1.76, "in_the_perfect_crystal": -1.89}]}, "0": {"guest": 0.55, "nearest_neighbours": [{"element": "Ga", "count": 1, "mean_charge": 0.52, "in_the_perfect_crystal": 0.93}, {"element": "P", "count": 2, "mean_charge": -2.05, "in_the_perfect_crystal": -1.89}]}, "−1": {"guest": 0.46, "nearest_neighbours": [{"element": "Ga", "count": 1, "mean_charge": 0.32, "in_the_perfect_crystal": 0.93}, {"element": "P", "count": 2, "mean_charge": -2.09, "in_the_perfect_crystal": -1.89}]}}}, "second_code": {"method": "Our DFT code repeated the stable states in r²SCAN as single points on VASP's structures and spins, with its own PAW files and its own energies of the elements. It then searched each for a lower electronic state, with the spin free and the atoms held. The structures, the band edges, any change in a larger supercell and any hydrogen-like estimate are taken from the first calculation, so those aren't checked.", "levels_above_valence_band": {"(+4/+2)": {"VASP_eV": 0.66, "dft_eV": 0.66, "difference_as_percent_of_the_gap": 0.1}, "(+2/0)": {"VASP_eV": 1.26, "dft_eV": 1.28, "difference_as_percent_of_the_gap": 0.5}, "(0/−1)": {"VASP_eV": 2.24, "dft_eV": 2.24, "difference_as_percent_of_the_gap": -0.1}}, "formation_energy_from_the_elements_in_mid_gap": {"VASP_eV": 4.11, "dft_eV": 4.09, "difference_as_percent": -0.4}, "search_by_charge": {"+4": "It found no state more than 0.05 eV lower.", "+2": "It found no state more than 0.05 eV lower.", "0": "It found no state more than 0.05 eV lower.", "−1": "It found no state more than 0.05 eV lower."}}, "g0w0": {"method": "Our DFT code ran G₀W₀ from r²SCAN, without spin–orbit coupling, on the host's own cell, with a k-mesh of 3×3×3, and on the defect's closed shells, with the supercell's 48 sites and one k-point. A closed shell's quasiparticle gives the level with the atoms held, and our own code corrects that for the cell's size, taking its charge as a point. VASP's energy of the relaxation that follows is added where an electron leaves, and subtracted where one arrives. A level that takes several electrons at once is the mean of its steps. These levels weren't converged in the cell's size or checked against measurements, and a d or f level can depend strongly on the functional from which G₀W₀ starts.", "host's_gap_eV": 2.62, "levels": {"(+4/+2)": {"r²SCAN's_level_as_percent_of_HSE06's_gap": 29, "G₀W₀'s_level_above_its_valence_band_eV": 0.69, "as_percent_of_its_gap": 26, "steps": [{"from_charge": 4, "to_charge": 3, "G₀W₀'s_level_with_the_atoms_held_eV": 0.88, "r²SCAN's_relaxation_energy_eV": 0.08, "change_in_a_larger_supercell_eV": -0.02}, {"from_charge": 2, "to_charge": 3, "G₀W₀'s_level_with_the_atoms_held_eV": 0.04, "r²SCAN's_relaxation_energy_eV": 0.62, "change_in_a_larger_supercell_eV": -0.07, "doubt": "The guest has a host atom's site at a charge of +3 but not at +2, so this relaxation energy includes that rearrangement."}]}, "(+2/0)": {"r²SCAN's_level_as_percent_of_HSE06's_gap": 55, "G₀W₀'s_level_above_its_valence_band_eV": 1.36, "as_percent_of_its_gap": 52, "steps": [{"from_charge": 2, "to_charge": 1, "G₀W₀'s_level_with_the_atoms_held_eV": 1.88, "r²SCAN's_relaxation_energy_eV": 0.46, "change_in_a_larger_supercell_eV": -0.03}, {"from_charge": 0, "to_charge": 1, "G₀W₀'s_level_with_the_atoms_held_eV": 0.78, "r²SCAN's_relaxation_energy_eV": 0.36, "change_in_a_larger_supercell_eV": 0.2}]}, "(0/−1)": {"r²SCAN's_level_as_percent_of_HSE06's_gap": 97, "G₀W₀'s_level_above_its_valence_band_eV": 2.45, "as_percent_of_its_gap": 94, "steps": [{"from_charge": 0, "to_charge": -1, "G₀W₀'s_level_with_the_atoms_held_eV": 2.67, "r²SCAN's_relaxation_energy_eV": 0.18, "change_in_a_larger_supercell_eV": -0.03}]}}}}, "HSE06": {"method": {"name": "HSE06 supercell at one k-point, with the atoms relaxed from where r²SCAN left them after a search in PBEsol, and corrected for its size, with r²SCAN's changes of energy in a larger supercell of 96 atoms", "program": "Our DFT code, after the semilocal runs in VASP 6.6.1, with our own scripts for the search, the relaxations and the size correction", "known_error": "As it's run here, against 9 measured levels of interstitials (all in Si or Ge), this method was 0.13 eV off on average, or 12% of the gap (28% at worst), where guessing mid-gap is 26% off. Any that it didn't find in the gap (2) count as at its edge. That missed our pass mark, since it lacked over a fifth of the levels. It gave no value for 1 more. The tests of the method as it's run here weren't blind: the calculation, and our rules for which values count, were refined after results on those cases had been seen, though nothing was fitted to them."}, "values": {"host_band_gap_eV": 2.31, "stable_charges": [4, 2, 1, 0, -1], "transition_levels": [{"charges": "+4/+2", "above_valence_band_eV": 0.64, "below_conduction_band_eV": 1.66}, {"charges": "+2/+1", "above_valence_band_eV": 1.24, "below_conduction_band_eV": 1.07}, {"charges": "+1/0", "above_valence_band_eV": 1.25, "below_conduction_band_eV": 1.06}, {"charges": "0/-1", "above_valence_band_eV": 2.25, "below_conduction_band_eV": 0.06}], "capture_of_a_carrier": {"charge_before": 1, "captures": "hole", "zero_phonon_line_eV": 1.24, "relaxation_energy_eV": 0.78, "mean_phonon_energy_meV": null, "huang_rhys_factor": null, "classical_barrier_to_nonradiative_capture_eV": null, "emission_peak_if_radiative_eV": null, "emission_width_at_300_K_eV": null}}}, "DD-RSH-CAM": {"method": {"name": "DD-RSH-CAM supercell at one k-point, with the atoms relaxed from where r²SCAN left them after a search in PBEsol, and corrected for its size, with r²SCAN's changes of energy in a larger supercell of 96 atoms", "program": "Our DFT code, after the semilocal runs in VASP 6.6.1, with our own scripts for the search, the relaxations and the size correction", "known_error": "As it's run here, against 9 measured levels of interstitials (all in Si or Ge), this method was 0.23 eV off on average, or 20% of the gap (54% at worst), and mostly too high, where guessing mid-gap is 26% off. Any that it didn't find in the gap (2) count as at its edge. That missed our pass mark, since it lacked over a fifth of the levels. It gave no value for 1 more. The tests of the method as it's run here weren't blind: the calculation, and our rules for which values count, were refined after results on those cases had been seen, though nothing was fitted to them."}, "values": {"host_band_gap_eV": 2.46, "stable_charges": [4, 2, 1, 0, -1, -2], "further_charges_may_be_stable": true, "transition_levels": [{"charges": "+4/+2", "above_valence_band_eV": 0.74, "below_conduction_band_eV": 1.72}, {"charges": "+2/+1", "above_valence_band_eV": 1.38, "below_conduction_band_eV": 1.09}, {"charges": "+1/0", "above_valence_band_eV": 1.45, "below_conduction_band_eV": 1.02}, {"charges": "0/-1", "above_valence_band_eV": 2.34, "below_conduction_band_eV": 0.12}, {"charges": "-1/-2", "above_valence_band_eV": 2.42, "below_conduction_band_eV": 0.04}], "capture_of_a_carrier": {"charge_before": 1, "captures": "hole", "zero_phonon_line_eV": 1.38, "relaxation_energy_eV": 0.77, "mean_phonon_energy_meV": null, "huang_rhys_factor": null, "classical_barrier_to_nonradiative_capture_eV": null, "emission_peak_if_radiative_eV": 0.6, "emission_width_at_300_K_eV": 0.48}}}}, "agreement": "The functionals r²SCAN, HSE06 and DD-RSH-CAM agree that this defect can turn positive (a donor level) or negative (an acceptor level), but not on its charges: in r²SCAN it is stable at a charge of +4, +2, 0 and −1; in HSE06 at +4, +2, +1, 0 and −1; in DD-RSH-CAM at +4, +2, +1, 0, −1 and −2. A level counts here however deep it is, and needn't dope the crystal. Further charges may be stable in r²SCAN and DD-RSH-CAM. Of the levels that can be compared, (+1/0) differs most: HSE06 and DD-RSH-CAM put it 54% and 59% of the way up their gaps, and differ by 5% of the gap. These results aren't independent: the hybrids start from r²SCAN's structures and spins, or from each other's, and try no other charge, and r²SCAN takes HSE06's band edges.", "formation_energy_from_the_elements_in_mid_gap": {"about": "The guest comes from its element at 0 K, and any atom that it replaces returns to its own, so no compound limits their chemical potentials. The Fermi level is in the middle of HSE06's gap, and each method has its own lowest charge there. The elements have r²SCAN's structures and magnetic orders in each method, but for weak moments and moves worth under 0.05 eV, and any change that r²SCAN found in a larger supercell is added in each. Unless it's noted otherwise, the r²SCAN and rev-vdW-DF2 values are VASP's, shifted by our DFT code's difference from it on single points in r²SCAN. The HSE06 value comes from the same code and supercells as its levels, with no dispersion forces. The rev-vdW-DF2 value comes from single points in VASP on r²SCAN's structures and spins, at each charge within 0.5 eV of the lowest in r²SCAN. HSE06's and rev-vdW-DF2's formation energies haven't been checked against measurements.", "r²SCAN": {"program": "VASP, shifted towards our DFT code", "charge": 2, "energy_eV": 4.09}, "HSE06": {"program": "our DFT code", "charge": 2, "energy_eV": 4.08, "by_charge_with_fermi_level_at_valence_band_top_eV": {"+4": 0.49, "+2": 1.78, "+1": 3.02, "0": 4.27, "−1": 6.52}}, "rev-vdW-DF2": {"program": "VASP, shifted towards our DFT code", "charge": 2, "energy_eV": 3.75}, "agreement": {"on_the_sign": "they agree", "spread_eV": 0.34, "spread_as_percent_of_the_mean_size": 9}}, "explaining_quantities": {"about": "These are for the first supercell, and the charges that came out stable, except those whose energy is only an estimate. Each functional relaxes from the last one's structure, and stops once it's predicted to gain under 8 meV more (16 in r²SCAN, after its first step), so distances may be a few hundredths of an Å off its own minimum, or still the last one's. One k-point can split bonds that should be equal, by as much as 6% for a soft centre in a narrow gap, and so a splitting of that size doesn't show a real distortion. A guest's move off its site may be false too. Orbitals are Kohn–Sham ones at the supercell's one k-point, which misses the band edges, and count from that functional's own valence-band top with no correction for the cell's charge, so they aren't transition levels. The nearest atoms needn't all be bonded.", "host_band_edges_on_r²SCAN's_structure_with_the_mean_potentials_aligned": {"r²SCAN": {"valence_band_top_eV": 0.0, "conduction_band_bottom_eV": 1.94}, "HSE06": {"valence_band_top_eV": -0.29, "conduction_band_bottom_eV": 2.02}}, "host_static_permittivity_in_r²SCAN_principal_values": [10.0, 10.0, 10.0], "r²SCAN": {"moments_and_shares": "within VASP's atomic spheres", "by_charge": {"+4": {"nearest_atoms_Å": {"P": [2.25, 2.27, 2.33, 2.33]}, "largest_move_of_a_host_atom_Å": 2.8, "the_cell's_moment_μB": 0, "highest_filled_orbital": {"eV": -0.68, "percent_on_the_guest": 0}, "lowest_empty_orbital": {"eV": 1.42, "percent_on_the_guest": 4}}, "+2": {"no_atom_moved_in_this_functional": true, "nearest_atoms_Å": {"P": [2.38, 2.38, 2.4, 2.4], "Al": [2.85, 2.85, 2.85, 2.85, 2.86, 2.88]}, "largest_move_of_a_host_atom_Å": 0.13, "the_cell's_moment_μB": 0, "highest_filled_orbital": {"eV": 0.51, "percent_on_the_guest": 24}, "lowest_empty_orbital": {"eV": 1.88, "percent_on_the_guest": 25}}, "0": {"nearest_atoms_Å": {"Ga": [2.25], "P": [2.28, 2.28], "Al": [2.79]}, "largest_move_of_a_host_atom_Å": 0.95, "the_cell's_moment_μB": 0, "highest_filled_orbital": {"eV": 0.69, "percent_on_the_guest": 19}, "lowest_empty_orbital": {"eV": 2.01, "percent_on_the_guest": 0}}, "-1": {"nearest_atoms_Å": {"Ga": [2.27], "P": [2.28, 2.3], "Al": [2.81]}, "largest_move_of_a_host_atom_Å": 1.18, "the_cell's_moment_μB": 1, "moment_on_the_guest_μB": 0.01, "highest_filled_orbital": {"eV": 1.31, "percent_on_the_guest": 6}, "lowest_empty_orbital": {"eV": 2.04, "percent_on_the_guest": 3}}}}, "HSE06": {"moments_and_shares": "Hirshfeld's and Voronoi's, in our DFT code", "by_charge": {"+4": {"nearest_atoms_Å": {"P": [2.25, 2.26, 2.33, 2.33]}, "largest_move_of_a_host_atom_Å": 2.81, "the_cell's_moment_μB": 0, "highest_filled_orbital": {"eV": -0.72, "percent_on_the_guest": 0}, "lowest_empty_orbital": {"eV": 1.83, "percent_on_the_guest": 3}}, "+2": {"no_atom_moved_in_this_functional": true, "nearest_atoms_Å": {"P": [2.38, 2.38, 2.4, 2.4], "Al": [2.85, 2.85, 2.85, 2.85, 2.86, 2.88]}, "largest_move_of_a_host_atom_Å": 0.13, "the_cell's_moment_μB": 0, "highest_filled_orbital": {"eV": 0.58, "percent_on_the_guest": 16}, "lowest_empty_orbital": {"eV": 2.32, "percent_on_the_guest": 18}}, "+1": {"nearest_atoms_Å": {"P": [2.25, 2.44, 2.46], "Ga": [2.63], "Al": [2.77, 2.82]}, "largest_move_of_a_host_atom_Å": 1.37, "the_cell's_moment_μB": 1, "moment_on_the_guest_μB": 0.05, "highest_filled_orbital": {"eV": 0.82, "percent_on_the_guest": 6}, "lowest_empty_orbital": {"eV": 1.8, "percent_on_the_guest": 6}}, "0": {"nearest_atoms_Å": {"Ga": [2.26], "P": [2.28, 2.28], "Al": [2.79]}, "largest_move_of_a_host_atom_Å": 0.97, "the_cell's_moment_μB": 0, "highest_filled_orbital": {"eV": 0.7, "percent_on_the_guest": 19}, "lowest_empty_orbital": {"eV": 2.41, "percent_on_the_guest": 2}}, "-1": {"nearest_atoms_Å": {"Ga": [2.28], "P": [2.28, 2.3], "Al": [2.8]}, "largest_move_of_a_host_atom_Å": 1.17, "the_cell's_moment_μB": 1, "moment_on_the_guest_μB": 0.04, "highest_filled_orbital": {"eV": 1.49, "percent_on_the_guest": 5}, "lowest_empty_orbital": {"eV": 2.46, "percent_on_the_guest": 3}}}}, "DD-RSH-CAM": {"moments_and_shares": "Hirshfeld's and Voronoi's, in our DFT code", "by_charge": {"+4": {"nearest_atoms_Å": {"P": [2.25, 2.26, 2.32, 2.33]}, "largest_move_of_a_host_atom_Å": 2.81, "the_cell's_moment_μB": 0, "highest_filled_orbital": {"eV": -0.72, "percent_on_the_guest": 0}, "lowest_empty_orbital": {"eV": 2.02, "percent_on_the_guest": 3}}, "+2": {"no_atom_moved_in_this_functional": true, "nearest_atoms_Å": {"P": [2.37, 2.38, 2.39, 2.39], "Al": [2.85, 2.85, 2.85, 2.85, 2.86, 2.88]}, "largest_move_of_a_host_atom_Å": 0.13, "the_cell's_moment_μB": 0, "highest_filled_orbital": {"eV": 0.59, "percent_on_the_guest": 16}, "lowest_empty_orbital": {"eV": 2.51, "percent_on_the_guest": 17}}, "+1": {"nearest_atoms_Å": {"P": [2.25, 2.44, 2.46], "Ga": [2.63], "Al": [2.77, 2.81]}, "largest_move_of_a_host_atom_Å": 1.37, "the_cell's_moment_μB": 1, "moment_on_the_guest_μB": 0.05, "highest_filled_orbital": {"eV": 0.87, "percent_on_the_guest": 6}, "lowest_empty_orbital": {"eV": 2.01, "percent_on_the_guest": 6}}, "0": {"nearest_atoms_Å": {"Ga": [2.27], "P": [2.28, 2.28], "Al": [2.79]}, "largest_move_of_a_host_atom_Å": 0.98, "the_cell's_moment_μB": 0, "highest_filled_orbital": {"eV": 0.75, "percent_on_the_guest": 19}, "lowest_empty_orbital": {"eV": 2.58, "percent_on_the_guest": 1}}, "-1": {"nearest_atoms_Å": {"P": [2.28, 2.3], "Ga": [2.29], "Al": [2.8]}, "largest_move_of_a_host_atom_Å": 1.18, "the_cell's_moment_μB": 1, "moment_on_the_guest_μB": 0.04, "highest_filled_orbital": {"eV": 1.51, "percent_on_the_guest": 4}, "lowest_empty_orbital": {"eV": 2.63, "percent_on_the_guest": 3}}, "-2": {"nearest_atoms_Å": {"P": [2.26, 2.3], "Ga": [2.31], "Al": [2.79]}, "largest_move_of_a_host_atom_Å": 1.3, "the_cell's_moment_μB": 0, "highest_filled_orbital": {"eV": 1.3, "percent_on_the_guest": 15}, "lowest_empty_orbital": {"eV": 3.08, "percent_on_the_guest": 1}}}}}, "structure": {"host": {"relaxed_in": "r²SCAN", "relaxed_by": "our DFT code", "cell": {"a": 5.473}, "sites": [["Ga", "1a", 0, 0, 0], ["Al", "3c", 0, 0.5, 0.5], ["P", "4e", 0.2502, 0.2502, 0.2502]], "starting_structure": "an ordered model of a disordered alloy, made by putting other elements into a structure from the Materials Project or the Crystallography Open Database and relaxing it with the learned potential PET-OMat"}, "defect_in_r²SCAN": {"supercell_vectors_Å": [[-5.473, -5.473, 5.473], [-5.473, 5.473, 5.473], [-5.473, 0.0, -10.945]], "the_16_nearest_atoms_from_the_guest_by_charge_Å": {"+4": [["P", 1.24, 1.33, 1.33], ["P", 1.25, -1.34, -1.34], ["P", -1.42, 1.3, -1.32], ["P", -1.43, -1.31, 1.3], ["Al", -2.92, -0.01, -0.01], ["Ga", -0.21, -2.66, -2.67], ["Al", 2.63, 2.72, -0.03], ["Al", 2.64, -0.05, 2.72], ["Al", 2.64, -2.73, 0.05], ["Al", 2.65, 0.03, -2.74], ["Ga", -0.12, 2.72, 2.74], ["Ga", -0.03, 2.82, -2.85], ["Ga", 0.01, -2.85, 2.84], ["Al", -2.83, -2.87, -0.05], ["Al", -2.84, 2.86, 0.02], ["Al", -2.84, 0.04, 2.87]], "+2": [["P", 1.37, -1.37, 1.37], ["P", -1.38, -1.37, -1.38], ["P", -1.38, 1.4, 1.37], ["P", 1.37, 1.4, -1.38], ["Al", -0.02, 0.03, -2.85], ["Al", 2.85, 0.02, 0.01], ["Al", 0.0, 0.03, 2.85], ["Al", -0.01, -2.85, 0.0], ["Al", -2.86, 0.02, -0.01], ["Al", 0.0, 2.88, 0.0], ["P", 1.36, -1.36, -4.13], ["P", -1.37, -1.36, 4.14], ["P", 4.13, -1.38, -1.37], ["P", 4.12, 1.4, 1.4], ["P", 1.38, -4.13, -1.39], ["P", 1.39, 1.4, 4.13]], "0": [["Ga", 0.57, -2.09, -0.6], ["P", 2.08, 0.52, 0.77], ["P", -0.78, 0.49, -2.08], ["Al", -1.85, -0.99, 1.83], ["Al", 0.62, 1.73, 2.17], ["Al", -2.19, 1.73, -0.66], ["P", -0.76, 3.04, 0.73], ["P", -0.95, -3.01, 0.9], ["P", -0.64, 0.22, 3.48], ["P", -3.49, 0.22, 0.62], ["Al", 3.4, 1.75, -0.71], ["Al", 0.69, 1.73, -3.42], ["Al", 3.3, -1.11, 2.05], ["P", 2.1, -2.76, -2.14], ["Al", -2.08, -1.12, -3.32], ["P", 2.11, 3.1, -2.14]], "-1": [["Ga", 0.22, 2.08, 0.87], ["P", 2.06, -0.55, -0.82], ["P", -0.82, -0.7, 2.03], ["Al", -1.84, 0.91, -1.92], ["Al", -2.19, -1.86, 0.56], ["Al", 0.64, -1.8, -2.23], ["P", -0.91, 2.92, -1.02], ["P", -0.75, -3.14, -0.83], ["P", -3.47, -0.39, -0.79], ["P", -0.73, -0.39, -3.56], ["Al", -1.94, 1.08, 3.16], ["Al", 0.68, -1.85, 3.37], ["Al", 3.43, -1.81, 0.59], ["P", 2.14, 2.64, 2.01], ["Al", 3.29, 1.05, -2.1], ["P", 2.03, -3.14, 1.95]]}}}, "notes": {"on all the methods": ["Charges from +4 to −2 were calculated, in a supercell of 48 atoms whose images lie 9.5 Å apart. There, at one mean-value k-point, away from Γ, VASP relaxed 259 defect structures with PBEsol, and then, with r²SCAN, the best at each charge that the defect held. A relaxation stops, often at its first step in the second functional, once it is predicted to gain under 4 meV more in the first or 8 meV in the second (16 after its first step), and that gain is counted. One that runs out of steps may have up to 50 meV left. The size correction (after Kumagai and Oba) uses a static permittivity of 10.0. Of the structures in PBEsol, 168 began from random places, at charges of +4, +3, +2, +1, 0, −1 and −2. An earlier best structure at each such charge was also relaxed further in PBEsol, towards a tolerance of 0.2 meV. Where PBEsol left other forms near the best there, the lowest few were relaxed in r²SCAN too. Last, six in PBEsol began from the best structure of a nearby charge. That stage, with its finds carried to nearby charges, lowered the first supercell's own state by 0.16 eV at +1, 0.15 eV at 0, 0.18 eV at −1 and 0.19 eV at −2.", "Only its likeliest places and some random ones were calculated, so a lower one may have been missed.", "A guest that takes a host atom's site, and leaves that atom between the others, can count as this defect too, but the search often misses such forms. The values aren't compared with those of the two as separate defects, which may cost less.", "At a charge of +4 it has in effect taken one Al's site in the first supercell, so the atom without a site is the host's.", "Only the nearest neighbours are listed, so longer bonds may be left out.", "Every value leaves out spin–orbit coupling, which in r²SCAN narrows the host's gap by 0.02 eV (1%).", "The host was relaxed with its symmetry kept. On a coarser k-mesh that both codes took, VASP's gap with the supercell's PAW files differs from our DFT code's in HSE06 by +0.003 eV (+0.1%), and in DD-RSH-CAM by +0.009 eV (+0.4%).", "DD-RSH-CAM's share of exact exchange comes from the electronic permittivity in r²SCAN, and wasn't made self-consistent. Fitted to the screening in the random-phase approximation on r²SCAN's bands, its inverse range is 1.24 Å⁻¹.", "The search can still miss a lower structure. In 91 settled defects of a random sample, twelve further random starting structures at each charge that they held lowered the least energy at some Fermi level by over 0.1 eV in 11, in r²SCAN's first supercell. The median of those falls was 0.4 eV (17% of the gap), and the largest 1.9 eV. Counting unstable charges too, 27 of 424 states fell by over 0.1 eV. This record's search had one more round than was tested there, and how often that still misses a structure wasn't measured.", "At a charge of +1, 0, −1 and −2, the search's last stage replaced its earlier state, for a gain of under 0.5 eV. That earlier state could still be the lower in a larger supercell or a hybrid.", "To scale any error here, 0.1 eV is 4.3% of this crystal's gap in HSE06. The tests and other runs of ours that the methods' notes cite mostly used earlier builds of the programs."], "on r²SCAN": ["Aligned by the mean electrostatic potential, HSE06's valence-band top lies 0.29 eV below r²SCAN's, and its conduction-band bottom 0.08 eV above r²SCAN's, whose gap is 1.94 eV with the supercell's settings. Unless it is said below, a deep level stays put while those edges move, so its depth changes by that edge's shift.", "With r²SCAN, VASP also relaxed the states that are stable or nearly so in a larger supercell, of 96 atoms whose images lie 13.4 Å apart, and corrected them likewise. That changed their energies by −0.01 eV at +4, −0.02 eV at +3, −0.09 eV at +2, −0.12 eV at +1, +0.08 eV at 0, +0.04 eV at −1 and +0.12 eV at −2. The results include those changes, while the structures and the relaxation that follows a capture are the first cell's. Any other charge takes the change of the nearest one that was repeated. Counting from the valence-band top, the first cell alone gave (+4/+2) at 0.70 eV; (+2/0) at 1.18 eV; (0/−2) at 2.27 eV.", "The level (+4/+2) takes more than one electron at once, but there the charge +3 lies 0.08 eV higher, so near that a negative U isn't shown. The level (+2/0) takes more than one electron at once, but there the charge +1 lies 0.00 eV higher, so near that a negative U isn't shown.", "At a charge of +2, it has 4 P at 2.39 Å and 6 Al at 2.85 to 2.88 Å. At a charge of +4, it has 4 P at 2.25 to 2.33 Å, and one Al atom has moved 2.8 Å away from it. At a charge of 0, it has 1 Ga at 2.25 Å and 2 P at 2.28 Å, and one Ga atom has moved 1.0 Å away from it. At a charge of −1, with one unpaired electron and 52% of the atoms' spin on one Ga, it has 1 Ga at 2.27 Å and 2 P at 2.29 Å, and one Ga atom has moved 1.2 Å away from it.", "At a charge of 0 the defect can capture a hole from the valence-band top, which frees 1.26 eV. The atoms then move, by 10.5 amu^½ Å in mass-weighted distance, and give 0.36 eV to phonons, so the emission peaks at 0.90 eV. Of that relaxation, 0.05 eV is the correction for the cell's size, mostly for the ions' polarisation beyond it. The motion and its forces are only those within the cell. Any error in HSE06's gap passes into these energies. So this capture's relaxation probably includes a step from one well to another, which one pair of parabolas doesn't describe, and no phonon energy, Huang–Rhys factor, barrier or width is given. This capture is at the level (+1/0), 1.26 eV above the valence-band top and 1.04 eV below the conduction-band bottom. That isn't among the levels above, since the state at a charge of +1 misses being stable by 0.00 eV where it comes nearest. In that state, with one unpaired electron and 50% of the atoms' spin on one Ga, it has 3 P at 2.26 to 2.47 Å, 1 Ga at 2.64 Å and 1 Al at 2.75 Å, and one Ga atom has moved 1.4 Å away from it. In our tests of an earlier version of this method in GaN, emission peaks were 0.15 to 0.9 eV too low, or 4 to 26% of its gap.", "At a charge of −2, where it isn't stable, the last carriers may be the band's own, which only so small a cell holds near the defect. The size correction reaches 3.2 eV in the first supercell, so the energy at a charge of +4 and +3 is less sure. The level (0/−1) lies inside r²SCAN's own conduction band, and would leave the gap if it moved with that edge to HSE06's. The level (0/−1) lies so near the conduction-band bottom that the charge −1 may not be stable.", "The chemical potentials rest on energies at 0 K in r²SCAN, by our DFT code, of the elements, the host and any competing phases, each relaxed within its symmetry and searched for lower magnetic states in small cells. Those phases were picked from lists of known and predicted crystals by earlier calculations and learned potentials' estimates, so one may have been missed. Unmeasured cells that seem to be only the host with a little of the guest weren't counted."], "on HSE06": ["Our DFT code then relaxed the perfect cell and seven of the defect's structures in HSE06, on the same lattice. The perfect cell's atoms hardly moved. The valence-band top and the gap of 2.31 eV are HSE06's by our DFT code for the crystal's own cell, whose atoms were relaxed likewise, but on a k-mesh and with its symmetry kept. That hardly changed the gap.", "At each structure's end our DFT code searched for a lower electronic state, with the net spin free. The atoms were held in that search, so it can miss a state that is lower only once they have moved. For the states that count it found none more than 0.03 eV lower.", "With r²SCAN, VASP also relaxed the states that are stable or nearly so in a larger supercell, of 96 atoms whose images lie 13.4 Å apart, and corrected them likewise. That changed their energies by −0.01 eV at +4, −0.02 eV at +3, −0.09 eV at +2, −0.12 eV at +1, +0.08 eV at 0, +0.04 eV at −1 and +0.12 eV at −2. HSE06 wasn't run in that cell, and its energies at those charges are given the same changes. Any other charge takes the change of the nearest one that was repeated.", "As the Fermi level rises through the gap, the defect's charge goes from +4 to +2, then +1, then 0, then −1. (+4/+2) lies 0.64 eV above the valence-band top and 1.66 eV below the conduction-band bottom. It takes more than one electron at once (negative U), and there the charge +3 lies 0.10 eV higher. (+2/+1) lies 1.24 eV above the valence-band top and 1.07 eV below the conduction-band bottom. (+1/0) lies 1.25 eV above the valence-band top and 1.06 eV below the conduction-band bottom. (0/−1) lies 2.25 eV above the valence-band top and 0.06 eV below the conduction-band bottom.", "Counting from the valence-band top, the study from r²SCAN's energies, in the same gap, has (+4/+2) at 0.66 eV; (+2/0) at 1.27 eV; (0/−1) at 2.24 eV.", "At a charge of +2, it has 4 P at 2.39 Å and 6 Al at 2.85 to 2.88 Å. At a charge of +1, with one unpaired electron, it has 3 P at 2.25 to 2.46 Å and 1 Ga at 2.63 Å, and one Ga atom has moved 1.4 Å away from it. At a charge of +4, it has 4 P at 2.25 to 2.33 Å, and one Al atom has moved 2.8 Å away from it. At a charge of 0, it has 1 Ga at 2.26 Å and 2 P at 2.28 Å, and one Ga atom has moved 1.0 Å away from it. At a charge of −1, with one unpaired electron, it has 1 Ga at 2.28 Å and 2 P at 2.29 Å, and one Ga atom has moved 1.2 Å away from it.", "The defect's own relaxation in HSE06 gained 0.01 eV at +4, 0.00 eV at +3, 0.00 eV at +2, 0.01 eV at +1, 0.01 eV at 0, 0.01 eV at −1 and 0.01 eV at −2.", "At a charge of +1 the defect can capture a hole from the valence-band top, which frees 1.24 eV. The atoms then rearrange, by 20.5 amu^½ Å in mass-weighted distance, and give 0.78 eV to phonons, so the emission peaks at 0.46 eV. An atom moves by 1.5 Å or more, even to the nearest copy of the final structure. Any error in HSE06's gap passes into these energies. One pair of parabolas doesn't describe so long a move, so the phonons' energy, the Huang–Rhys factor and the barrier can't be trusted. By these energies so much of what the capture frees goes to phonons that it would hardly give light, so its peak and width are only for information. This hybrid's light, as it's calculated here, wasn't checked against measurement.", "The charge +1 is stable by only 0.01 eV, which is within this method's error, so it may not be stable at all. The level (0/−1) lies so near the conduction-band bottom that the charge −1 may not be stable."], "on DD-RSH-CAM": ["Our DFT code then relaxed the perfect cell and seven of the defect's structures in DD-RSH-CAM, on the same lattice. The perfect cell's atoms moved by up to 0.01 Å, which gained 0.01 eV, and the defect's structures were given the same moves beforehand. The valence-band top and the gap of 2.46 eV are DD-RSH-CAM's by our DFT code for the crystal's own cell, whose atoms were relaxed likewise, but on a k-mesh and with its symmetry kept. That widened the gap by 0.01 eV. DD-RSH-CAM's share of exact exchange falls from 100% at short range to 13% at long range, which is the inverse of the crystal's electronic permittivity, and is half way between at 0.4 Å.", "At each structure's end our DFT code searched for a lower electronic state, with the net spin free. The atoms were held in that search, so it can miss a state that is lower only once they have moved. For the states that count it found none more than 0.03 eV lower.", "With r²SCAN, VASP also relaxed the states that are stable or nearly so in a larger supercell, of 96 atoms whose images lie 13.4 Å apart, and corrected them likewise. That changed their energies by −0.01 eV at +4, −0.02 eV at +3, −0.09 eV at +2, −0.12 eV at +1, +0.08 eV at 0, +0.04 eV at −1 and +0.12 eV at −2. DD-RSH-CAM wasn't run in that cell, and its energies at those charges are given the same changes. Any other charge takes the change of the nearest one that was repeated.", "As the Fermi level rises through the gap, the defect's charge goes from +4 to +2, then +1, then 0, then −1, then −2. (+4/+2) lies 0.74 eV above the valence-band top and 1.72 eV below the conduction-band bottom. It takes more than one electron at once, but there the charge +3 lies 0.09 eV higher, so near that a negative U isn't shown. (+2/+1) lies 1.38 eV above the valence-band top and 1.09 eV below the conduction-band bottom. (+1/0) lies 1.45 eV above the valence-band top and 1.02 eV below the conduction-band bottom. (0/−1) lies 2.34 eV above the valence-band top and 0.12 eV below the conduction-band bottom. (−1/−2) lies 2.42 eV above the valence-band top and 0.04 eV below the conduction-band bottom.", "Counting from the valence-band top, the study from r²SCAN's energies, in HSE06's gap of 2.3 eV, has (+4/+2) at 0.66 eV; (+2/0) at 1.27 eV; (0/−1) at 2.24 eV. That puts (+4/+2) 1.64 eV, (+2/0) 1.04 eV and (0/−1) 0.07 eV below HSE06's conduction-band bottom.", "At a charge of +2, it has 4 P at 2.38 Å and 6 Al at 2.85 to 2.88 Å. At a charge of +1, with one unpaired electron, it has 3 P at 2.25 to 2.46 Å and 1 Ga at 2.63 Å, and one Ga atom has moved 1.4 Å away from it. At a charge of +4, it has 4 P at 2.25 to 2.33 Å, and one Al atom has moved 2.8 Å away from it. At a charge of 0, it has 1 Ga at 2.27 Å and 2 P at 2.28 Å, and one Ga atom has moved 1.0 Å away from it. At a charge of −1, with one unpaired electron, it has 2 P at 2.29 Å and 1 Ga at 2.29 Å, and one Ga atom has moved 1.2 Å away from it.", "The defect's own relaxation in DD-RSH-CAM gained 0.01 eV at +4, 0.01 eV at +3, 0.00 eV at +2, 0.01 eV at +1, 0.01 eV at 0, 0.01 eV at −1 and 0.01 eV at −2.", "At a charge of +1 the defect can capture a hole from the valence-band top, which frees 1.38 eV. The atoms then rearrange, by 20.5 amu^½ Å in mass-weighted distance, and give 0.77 eV to phonons, so the emission peaks at 0.60 eV. An atom moves by 1.5 Å or more, even to the nearest copy of the final structure. Any error in DD-RSH-CAM's gap passes into these energies. One pair of parabolas doesn't describe so long a move, so the phonons' energy, the Huang–Rhys factor and the barrier can't be trusted. This hybrid's light, as it's calculated here, wasn't checked against measurement.", "That near the conduction-band bottom, and at so high a charge, (−1/−2) may not lie in the gap at all, given the error of the correction for the cell's size.", "The charges +1 and −1 are stable by 0.04 eV at most, which is within this method's error, so they may not all be stable."]}, "run_times": ["HSE06 single point, with a search for lower states, in our DFT code, 2 runs (48 to 49 atoms): 26 to 61 s each on 8 vCPUs (AMD EPYC).", "HSE06 relaxation, with a search for lower states, in our DFT code, 9 runs (48 to 49 atoms): 26 to 415 s each on 8 vCPUs (AMD EPYC, Intel Xeon).", "HSE06 band edges of the host in our DFT code (8 atoms): 6 s on 16 vCPUs (AMD EPYC).", "HSE06 relaxation of the host's own cell in our DFT code (8 atoms): 13 s on 8 vCPUs (AMD EPYC).", "HSE06 band edges of the host in our DFT code (8 atoms): 11 s on 8 vCPUs (AMD EPYC).", "DD-RSH-CAM single point, with a search for lower states, in our DFT code, 2 runs (48 to 49 atoms): 34 to 70 s each on 8 vCPUs (AMD EPYC).", "DD-RSH-CAM relaxation, with a search for lower states, in our DFT code, 9 runs (48 to 49 atoms): 40 to 316 s each on 8 vCPUs (AMD EPYC, Intel Xeon).", "DD-RSH-CAM band edges of the host in our DFT code (8 atoms): 5 s on 16 vCPUs (AMD EPYC).", "DD-RSH-CAM relaxation of the host's own cell in our DFT code (8 atoms): 17 s on 8 vCPUs (AMD EPYC).", "DD-RSH-CAM band edges of the host in our DFT code (8 atoms): 25 s on 8 vCPUs (Intel Xeon).", "HSE06 single point of a reference in our DFT code (2 atoms): 7 s on 8 vCPUs (AMD EPYC).", "r²SCAN single point, with a search for lower states, in our DFT code, 5 runs (48 to 49 atoms): 21 to 91 s each on 8 vCPUs (AMD EPYC, Intel Xeon).", "r²SCAN single point of a reference in our DFT code (2 atoms): 2 s on 8 vCPUs (AMD EPYC).", "G₀W₀ of the host in our DFT code (8 atoms): 7 s on 16 vCPUs (AMD EPYC).", "G₀W₀ of a doped supercell in our DFT code, 3 runs (49 atoms): 26 to 107 s each on 16 vCPUs (AMD EPYC)."]}